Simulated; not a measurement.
{"formula": "NaZnP", "space_group": "P4/nmm", "property": "point defect", "of": {"defect": "P vacancy"}, "method": {"name": "r²SCAN supercell at one k-point, searched from several starting structures in PBEsol, corrected for its size, and set against HSE06's band edges", "program": "VASP 6.6.1, with our DFT code for the band edges and the permittivity, and pydefect 0.10.1 for the correction", "known_error": "Seven anion vacancies' levels were 0.6 eV from measured ones on average; formation energies were 0.5 eV off for Schottky and Frenkel pairs, nearly all in halides, and a like calculation of neutral oxygen vacancies was 0.8 eV off."}, "notes": ["Charges from +3 to −1 were calculated, in a supercell of 48 atoms whose images lie 10.6 Å apart. There, at one mean-value k-point, away from Γ, VASP relaxed eleven defect structures with PBEsol, and then, with r²SCAN, the best at each charge that the defect held. A relaxation stops, often at its first step in the second functional, once it is predicted to gain under 4 meV more in the first or 8 meV in the second, and that gain is counted. One that runs out of steps may have up to 50 meV left. The size correction (after Kumagai and Oba) uses a static permittivity of 10.8 to 18.2 by axis.", "The remaining notes are on the crystal's structure and ground state.", "A real form can lie above another if it is made at high pressure or temperature. DFT can also misrank two forms, as r²SCAN puts rutile above anatase, and hcp Co above bcc.", "The gap in r²SCAN is typically 20 to 30% too narrow, by our tests."], "caution": "Some of these results are doubtful; see the notes after them.", "values": {"host_band_gap_eV": 1.77, "stable_charges": [1, 0, -1], "further_charges_may_be_stable": true, "transition_levels": [{"charges": "+1/0", "above_valence_band_eV": 1.23, "below_conduction_band_eV": 0.54}, {"charges": "0/-1", "above_valence_band_eV": 1.35, "below_conduction_band_eV": 0.42}], "formation_energy_with_fermi_level_at_valence_band_top_eV": {"+3": 0.97, "+2": 0.76, "+1": 0.72, "0": 1.95, "-1": 3.3}, "formation_energy_with_fermi_level_in_mid_gap_eV": 1.61, "growth_for_these_energies": {"favours_the_defect": "most", "chemical_potentials_from_elements_at_0_K_eV": {"P": -1.26}, "in_equilibrium_with": ["solid NaZn₁₃ from the Materials Project", "solid Na₁₁Zn₂P₅ (structure by analogy)"]}, "opposite_growth": {"chemical_potentials_from_elements_at_0_K_eV": {"P": -0.23}, "in_equilibrium_with": ["solid Na₃P₇ (structure by analogy)", "solid ZnP₂ from the Materials Project"], "adds_to_formation_energy_eV": 1.04}, "unpaired_electrons": {"+1": 0, "0": 1, "-1": 0}, "capture_of_a_carrier": {"charge_before": 0, "captures": "hole", "zero_phonon_line_eV": 1.22, "relaxation_energy_eV": 0.31, "mean_phonon_energy_meV": 24, "huang_rhys_factor": 12.8, "classical_barrier_to_nonradiative_capture_eV": 0.68, "emission_peak_if_radiative_eV": 0.92, "emission_width_at_300_K_eV": 0.31}}, "structure": {"origin_choice": 2, "cell": {"a": 4.03, "c": 6.864}, "sites": [["Na", "2c", 0.25, 0.25, 0.3552], ["Zn", "2a", 0.75, 0.25, 0], ["P", "2c", 0.25, 0.25, 0.7886]], "relaxed_in": "r²SCAN", "starting_structure": "a calculated one from the Materials Project"}, "ground_state": {"method": "r²SCAN", "program": "our DFT code", "energy_above_hull_meV_per_atom": 21, "magnetic_order": "none"}, "notes_on_the_results": {"notes": ["Aligned by the mean electrostatic potential, HSE06's valence-band top lies 0.28 eV below r²SCAN's, and its conduction-band bottom 0.27 eV above r²SCAN's, whose gap is 1.21 eV with the supercell's settings. Unless it is said below, a deep level stays put while those edges move, so its depth changes by that edge's shift.", "At a charge of +1, its 4 nearest Zn (at first 2.48 Å away) move about 0.05 Å inwards, and its 5 nearest Na (at first 2.97 to 3.02 Å away) move about 0.1 Å outwards. At a charge of 0, with one unpaired electron and 64% of the atoms' spin on four Zn and two P, its 4 nearest Zn (at first 2.48 Å away) move about 0.15 Å inwards, and its 5 nearest Na (at first 2.97 to 3.02 Å away) move about 0.1 Å outwards. At a charge of −1, its 4 nearest Zn (at first 2.48 Å away) move about 0.2 Å inwards, and its 5 nearest Na (at first 2.97 to 3.02 Å away) move about 0.05 Å outwards.", "At a charge of 0 the defect can capture a hole from the valence-band top, which frees 1.22 eV. The atoms then move, by 2.4 amu^½ Å in mass-weighted distance, and give 0.31 eV to phonons, so the emission peaks at 0.92 eV. Of that relaxation, 0.09 eV is the correction for the cell's size, mostly for the ions' polarisation beyond it. The motion and its forces are only those within the cell. By the forces that set off that motion, the phonons' mean energy is 24 meV, and so the Huang–Rhys factor is 13. That makes the band 0.20 eV wide at half its height in the cold, and 0.31 eV at 300 K. The two states' parabolas cross 0.68 eV up, which is the classical barrier to capture without light. Any error in HSE06's gap passes into these energies. Stiff modes rule the phonons' mean energy, so the Huang–Rhys factor is a lower bound. In our tests in GaN, this method's emission peaks were 0.15 to 0.9 eV too low.", "With the Fermi level at the conduction-band bottom, Zn on P's site and a distant vacancy of Zn together cost 1.8 eV less, so there this vacancy may turn into such a pair.", "The charge 0 is stable by only 0.06 eV, which is within this method's error, so it may not be stable at all.", "The remaining notes are on the crystal's structure and ground state.", "The crystal lies 21 meV per atom above another structure of this formula, one built by analogy with a form of KZnP, in space group P6_3/mmc."]}, "run_times": {"this_property": ["Our DFT code, r²SCAN single point (6 atoms, 96 k-points): 4 s on 4 vCPUs (AMD EPYC).", "Our DFT code, HSE06 single point with band energies (6 atoms, 128 k-points, bands at 3 k-points): 28 s on 16 vCPUs (AMD EPYC).", "Our DFT code, r²SCAN single point with band energies (6 atoms, 245 k-points, bands at 4 k-points): 4 s on 4 vCPUs (AMD EPYC).", "Our DFT code, r²SCAN DFPT Γ-point phonons, permittivity and Born charges with their ground state (6 atoms, 192 k-points, 1,352-point k-mesh for the density and further k-points of its own for the field's response): 36 s on 16 vCPUs (Intel Xeon).", "pydefect, finite-size charge corrections, 14 runs: 2 to 3 s each on 4 vCPUs, summing to 31 s.", "Its runs, timed or not, include those on the perfect crystal, and any on an element, but not those behind its hull of competing phases."]}}